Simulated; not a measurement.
{"formula": "Mn2Pt9In", "space_group": "P4/mmm", "property": "orbital make-up of the electronic states", "method": {"name": "r²SCAN, with Löwdin's projections of the states", "program": "our DFT code", "known_error": "In our tests on 61 crystals, our DFT code and VASP agreed within 0.05 eV on a centre and 1 point on a share nine times in ten, but another choice of orbitals often changes a share by 10 to 60% of itself, and typically moves a centre by 0.1 eV, or by 0.3 for an early metal's d and 0.7 for a metal's p."}, "notes": ["Our DFT code projects the states on free atoms' orbitals, made orthogonal by Löwdin's method, and our own script averages over energy, so counts and shares are approximate.", "A shell's centre is the mean energy of the middle 80% of its filled states, over all its element's atoms, and its marks are the means around their 10% and 90% points. Its count includes its share of the bonds, so a formally empty shell has one too.", "Energies are from the Fermi level, and states are counted down to −12 eV, or −17 for In 5s and In 5p. A shell may have gaps between its marks, so its centre is a mean and needn't be a level. Weight in a distant band can pull a mark far out, and the centre too.", "Densities of states are of both spins, and are converged to about 5%, except beside narrow peaks and in dips. Those at the Fermi level are averaged over about 0.1 eV, so beside a steep edge they take in its tail.", "The rest of the states lies in shells that aren't named, such as most elements' outer s, or in no orbital, as between the atoms. Most metals' empty p shells aren't projected on, so their neighbours' counts and shares take in part of that weight.", "These states are calculated without spin–orbit coupling, which would split In 5p and Pt 5d.", "The remaining notes are on the crystal's structure and ground state.", "r²SCAN can give a metal moments that are too large, or that the real one lacks, and can choose the wrong order."], "values": {"filled_shells": {"Mn 3d": {"electrons_per_atom": 5.5, "centre_eV": -2.87, "lower_mark_eV": -5.2, "upper_mark_eV": -0.9}, "Pt 5d": {"electrons_per_atom": 9.0, "centre_eV": -3.37, "lower_mark_eV": -5.8, "upper_mark_eV": -1.0}, "In 5s": {"electrons_per_atom": 1.2, "centre_eV": -6.59, "lower_mark_eV": -9.4, "upper_mark_eV": -0.8}, "In 5p": {"electrons_per_atom": 2.1, "centre_eV": -4.79, "lower_mark_eV": -7.8, "upper_mark_eV": -1.5}}, "states_at_the_fermi_level_per_eV_per_atom": 0.78, "mean_states_per_eV_per_atom_in_ranges_from_the_fermi_level": {"−1.5 to 0 eV": 1.01, "−0.3 to 0 eV": 0.73, "0 to 0.3 eV": 0.69, "0 to 1.5 eV": 0.31}, "shares_at_the_fermi_level_percent": {"Pt 5d": 81, "Mn 3d": 5, "In 5s": 1, "In 5p": 1, "the rest": 11}, "states_at_the_fermi_level_per_eV_per_atom_of_its_element": {"Mn 3d": 0.26, "Pt 5d": 0.84, "In 5s": 0.12, "In 5p": 0.11}}, "structure": {"cell": {"a": 3.946, "c": 11.839}, "sites": [["Mn", "2g", 0, 0, 0.3359], ["Pt", "1c", 0.5, 0.5, 0], ["Pt", "2e", 0, 0.5, 0.5], ["Pt", "2h", 0.5, 0.5, 0.3365], ["Pt", "4i", 0, 0.5, 0.1741], ["In", "1a", 0, 0, 0]], "relaxed_in": "r²SCAN", "starting_structure": "a calculated one from the Alexandria database"}, "ground_state": {"method": "r²SCAN", "program": "our DFT code", "energy_above_hull_meV_per_atom": 4, "magnetic_order": "ferromagnetic"}, "notes_on_the_results": {"notes": ["Within 1.5 eV of the Fermi level the density of states, per eV and atom and averaged over about 0.1 eV, is highest (1.40) at −0.90 eV. Within 1.5 eV of the Fermi level it is lowest (0.12) at +1.15 eV."]}, "run_times": {"this_property": ["Our DFT code, r²SCAN single point with density of states (12 atoms, 243 k-points, 1,734-point k-mesh for the density of states, spin-polarised): 51 s on 16 vCPUs (AMD EPYC)."]}}